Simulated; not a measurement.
{"formula": "TlWH2Cl8", "space_group": "P-1", "property": "orbital make-up of the electronic states", "method": {"name": "r²SCAN+U+rVV10 (U = 3 eV on W), with Löwdin's projections of the states", "program": "our DFT code", "known_error": "In our tests on eleven compounds of Cr to Ni, VASP's U, which acts on other orbitals than our DFT code's, gave the d states 1 to 9 points more of the valence edge, in one made the lowest empty state another band's, and moved the d states' centre up by up to 0.4 eV and the anion's p down by up to 0.6 in the five where those were compared, while another choice of orbitals often changes a share by 10 to 60% of itself."}, "notes": ["Our DFT code projects the states on free atoms' orbitals, made orthogonal by Löwdin's method, and our own script averages over energy, so counts and shares are approximate.", "A shell's centre is the mean energy of the middle 80% of its filled states, over all its element's atoms, and its marks are the means around their 10% and 90% points. Its count includes its share of the bonds, so a formally empty shell has one too.", "Energies are from the valence-band top, and states are counted down to −12 eV, or −17 for Tl 6s, Tl 6p, W 5d and Cl 3p. A shell may have gaps between its marks, so its centre is a mean and needn't be a level. Weight in a distant band can pull a mark far out, and the centre too.", "The U lowers the filled states of the shell that it acts on and raises the empty ones, so these figures depend on its size.", "The shares of the highest filled and the lowest empty state are means over any states that are degenerate with them. Those within 0.3 eV can differ, since a flatter band nearby can outweigh that state.", "The rest of the states lies in shells that aren't named, such as most elements' outer s, or in no orbital, as between the atoms. Most metals' empty p shells aren't projected on, so their neighbours' counts and shares take in part of that weight.", "These states are calculated without spin–orbit coupling, which would split Tl 6p and W 5d.", "The remaining notes are on the crystal's structure and ground state.", "The magnetic orders were compared without spin–orbit coupling, which is strong on W, and can change which is lowest.", "r²SCAN+U+rVV10 can choose the wrong magnetic order, or give one to a crystal that really has none.", "A U can give moments to a compound with one d electron that really has none, as it does the metal SrVO₃, and VO₂, whose ions really pair."], "caution": "The crystal's structure or ground state is in some doubt; see the notes after the results.", "structure": {"cell": {"a": 6.277, "b": 5.984, "c": 7.676, "alpha": 77, "beta": 84.39, "gamma": 79.47}, "sites": [["Tl", "1a", 0, 0, 0], ["W", "1g", 0, 0.5, 0.5], ["H", "2i", 0.4098, 0.3785, 0.1893], ["Cl", "2i", 0.2054, 0.1354, 0.5562], ["Cl", "2i", 0.3019, 0.6521, 0.3377], ["Cl", "2i", 0.1076, 0.5573, 0.7702], ["Cl", "2i", 0.4541, 0.2043, 0.107]], "relaxed_in": "r²SCAN+U+rVV10 (U = 3 eV on W)", "starting_structure": "a calculated one from the Alexandria database"}, "values": {"filled_shells": {"Tl 6s": {"electrons_per_atom": 2.0, "centre_eV": -3.56, "lower_mark_eV": -5.1, "upper_mark_eV": -1.4}, "Tl 6p": {"electrons_per_atom": 0.7, "centre_eV": null, "lower_mark_eV": null, "upper_mark_eV": -1.8}, "W 5d": {"electrons_per_atom": 4.1, "centre_eV": null, "lower_mark_eV": null, "upper_mark_eV": -1.4}, "H 1s": {"electrons_per_atom": 0.4, "centre_eV": -5.91, "lower_mark_eV": -6.4, "upper_mark_eV": -5.1}, "Cl 3p": {"electrons_per_atom": 5.3, "centre_eV": -2.64, "lower_mark_eV": -5.1, "upper_mark_eV": -1.2}}, "shares_within_0.3_eV_of_the_valence_band_top_percent": {"Cl 3p": 59, "W 5d": 38, "Tl 6p": 1, "the rest": 1}, "shares_within_0.3_eV_of_the_conduction_band_bottom_percent": {"W 5d": 66, "Cl 3p": 30, "Tl 6p": 2, "the rest": 2}, "shares_of_the_highest_filled_state_percent": {"Cl 3p": 62, "W 5d": 37, "the rest": 1}, "shares_of_the_lowest_empty_state_percent": {"W 5d": 68, "Cl 3p": 23, "Tl 6p": 7, "the rest": 2}, "other_spins_edge_below_the_valence_band_top_eV": 0.97, "other_spins_edge_above_the_conduction_band_bottom_eV": 0.56, "top_and_bottom_have_opposite_spins": false}, "ground_state": {"method": "r²SCAN+U+rVV10", "program": "our DFT code", "energy_above_hull_meV_per_atom": 13, "magnetic_order": "ferromagnetic", "kind_of_order_is_decided_in_this_method": false}, "notes_on_the_results": {"notes": ["Part of Tl 6p lies far down, among the s bands, which pull its lower mark down to −15.6 eV, and can pull its centre too, which comes out at −5.95 eV, so neither is given as a value.", "Part of W 5d lies far down, among the s bands, which pull its lower mark down to −10.6 eV, and can pull its centre too, which comes out at −4.32 eV, so neither is given as a value.", "The remaining notes are on the crystal's structure and ground state.", "The crystal's relaxation moved far from the starting structure.", "The crystal's strongest bonds, judged by their lengths, formed chains before its relaxation, and now form a three-dimensional network.", "Started from a learned potential's guess instead, DFT relaxes the crystal into another form, with space group P-1 and 23.08 Å³ per atom, which is 3 meV per atom lower.", "The electrons with a U may settle in several states, and this is the lowest that a search found in this cell.", "The gap in r²SCAN+U+rVV10 may be too narrow, but a U on Mo or W can also open a gap in a crystal that is really a metal."]}, "run_times": {"this_property": ["Our DFT code, r²SCAN+U+rVV10 single point with density of states (12 atoms, 80 k-points, 720-point k-mesh for the density of states, spin-polarised): 2.0 min on 16 vCPUs (Intel Xeon)."]}}